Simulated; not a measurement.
{"formula": "AgIr(SO4)2", "space_group": "C2/m", "property": "Mössbauer parameters", "of": {"nucleus": "193Ir"}, "method": {"name": "r²SCAN", "program": "dft", "known_error": "These runs use's own PAW data, which differ from the ground state's."}, "notes": ["Spin–orbit coupling is left out, which can move the gradients at and beside Ir. In our tests it moved some heavy elements' by next to nothing, and Bi's in Bi₂Se₃ by over half.", "The remaining notes are on the crystal's structure and ground state.", "r²SCAN puts Cu's and Ag's filled d levels too high, so such a compound's gap is typically 0.8 to 1.5 eV too narrow, and can close."], "values": {"sites": {"Ir": {"isomer_shift_mm_per_s": -2.85, "quadrupole_splitting_mm_per_s": 0.83, "Vzz_1e21_V_per_m2": 5.37, "asymmetry": 0.17, "Vzz_axis": "at 57° to its shortest bond (to O)"}}}, "structure": {"cell": {"a": 7.971, "b": 5.164, "c": 7.334, "beta": 93.21}, "sites": [["Ag", "2a", 0, 0, 0], ["Ir", "2c", 0, 0, 0.5], ["S", "4i", 0.3666, 0, 0.7143], ["O", "4i", 0.2544, 0, 0.5464], ["O", "4i", 0.2884, 0, 0.8865], ["O", "8j", 0.0209, 0.2643, 0.2932]], "relaxed_in": "r²SCAN", "starting_structure": "a calculated one, made by putting other elements into a structure from the Materials Project or the Crystallography Open Database and relaxing it with the learned potential PET-OMat"}, "ground_state": {"method": "r²SCAN", "program": "dft", "energy_above_hull_meV_per_atom": 0, "magnetic_order": "none"}, "notes_on_the_results": {"notes": ["The parameters are for atoms at rest. Velocities are for the γ ray of 73 keV. The splitting has the sign of eQVzz, for the ground level's tabulated quadrupole moment Q of +751 mb (Stone, IAEA, INDC(NDS)-0833, 2021).", "By Löwdin's projections in the DFT code, Ir's d orbitals hold 7.25 electrons, and dxy + dx²−y² − (dxz + dyz)/2 − dz² is +0.06, with z along the axis of Vzz. These counts move charge from anions to cations, so they compare only between sites with like neighbours, and to about 0.03 electron. A positive imbalance makes Vzz more positive, but uneven p orbitals, which aren't counted, often outweigh it.", "The isomer shift is against Ir metal, from the density at the nucleus by a straight line that is fitted to the measured shifts of 7 sites. So few sites make the known error itself unsure, and five of them are complex ions, which we calculated in salts of our own choice."]}, "run_times": {"this_property": ["r²SCAN single point with electric field gradients (12 atoms, 288 k-points): 28 s on 4 vCPUs (Intel Xeon).", "r²SCAN single point (12 atoms, 288 k-points): 17 s on 4 vCPUs (AMD EPYC).", "Together these used 3.0 vCPU-minutes."]}}